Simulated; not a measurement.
{"title": "On fluorinated β-Ga₂O₃(010), with 11.6 F per nm², TiCl₄ hands one Cl to one Ga atom that has 2 already, and leaves with one of the surface's halogen atoms", "sort": "barrier of a ligand exchange", "process": "A model of a step in thermal atomic layer etching. Materials and reagents are varied systematically, so this pair needn't be a known or workable etch.", "equation": "F* + TiCl₄ → Cl* + TiFCl₃", "notation": "A star marks what is bound to the surface. Each gas is the one written molecule, though some would condense or form dimers, as those of Al and Ga do strongly.", "surface": "fluorinated β-Ga₂O₃(010), with 11.6 F per nm². The reacting atom is one of the top Ga atoms, chosen for its bonds to F. Before any exchange it has 3 F and 2 O as neighbours, of which no F is terminal. Only paths that hand the ligand to that atom were searched. It already carries 2 Cl in place of as many of the surface's F, in the lowest form that a search with the potential and DFT's relaxations found. That state may be metastable, since the learned potential met a form 0.31 eV below its own lowest, in which a ligand was no longer bonded to the reacting atom, and which DFT didn't calculate.", "series": [{"series": "On fluorides and fluorinated surfaces, TiCl₄ hands one Cl to a metal atom that has 2 already, and leaves with one of the surface's halogen atoms", "what_changes": "the surface", "here": "fluorinated β-Ga₂O₃(010), with 11.6 F per nm²"}, {"series": "On fluorinated β-Ga₂O₃(010), with 11.6 F per nm², a reagent hands one Cl to one Ga atom that has 2 already, and leaves with one of the surface's halogen atoms", "what_changes": "the reagent", "here": "TiCl₄"}, {"series": "On fluorinated β-Ga₂O₃(010), with 11.6 F per nm², TiCl₄ hands one Cl after another to one Ga atom", "what_changes": "the number that the atom has already", "here": 2}], "method": {"slab": "The slab was cut from the bulk crystal, with 6 planes, of which the lowest 2 are held. Some of the top layer's O were each exchanged for two F, at places that were sought with the learned potential PET-MAD and ranked in r²SCAN+rVV10. Its back has the same ending, which is held too. For this record DFT relaxed all but the 48 held atoms of the slab's 136 (Ga₄₈O₅₆Cl₂F₃₀), in a periodic cell of 11.59 by 12.21 Å at 104° (1.37 nm²) that is 27.5 Å high.", "dft": "Plane-wave PAW DFT, with a cutoff of 570 eV (around which the plane waves fade out), the Γ point alone, Gaussian smearing of 0.02 eV and a dipole correction. Each gas is one molecule in a box, at the same cutoff. Structures were converged on r²SCAN+rVV10's own forces, to 0.03 eV/Å unless a doubt says otherwise, by our optimiser, in which a learned potential only chooses the next point. Each energy is then a single point with a search for lower electronic states, magnetic ones included. The values in HSE06-D3(BJ), rev-vdW-DF2, RPBE and ωB97M-V are such single points on r²SCAN+rVV10's structures, and not those methods' own minima or saddles. RPBE has no dispersion term, so can put a state that dispersion binds, as it does a large adsorbed molecule, far too high.", "search": "Paths were searched with the potential PET-MAD (PET-MAD-S 1.6, learned from r²SCAN without spin), with D3(BJ) added. From 64 choices of reacting atoms it relaxed 301 poses with the bonds half made, tried to climb from 53 of them to saddles, and drove the bonds from 30 other starts, and found 16 paths, repeats included. The choices were of these sorts: Ti goes to a terminal F that isn't bonded to that Ga atom; Ti goes to a bridging F of the same Ga atom; Ti goes to a bridging F that isn't bonded to that Ga atom. One of the lowest paths was then tried in the DFT run that was kept. A lower path, or another reaction altogether, may exist. Any barrier between the gas and the path's start wasn't searched for in DFT. Where a path's products lie above its saddle, it was ranked mostly by their energy in the potential. The potential also searched for deeper bound states, from about 30 starts in which the ligand had already passed.", "zero_point_terms": "They are harmonic, from the vibrations of 13 atoms at and around the reacting bonds, with all the others held.", "warnings": "The optimiser's points go through the program's interface for dynamics, which can warn of a trajectory's energy whenever the search jumps to an unrelated structure. A real change of electronic state at a given structure shows against its single point, and is then listed as a doubt."}, "known_errors": ["This sort missed our check against the temperatures at which chlorosilanes begin to exchange Cl for F on fluoride powders, which tests only an order. Over 14 cases, the path's highest point over the free reagent in r²SCAN+rVV10 put 16 of 22 like pairs (73%) in the measured order, where the mark was 75% and chance gives 50%. No other reagent or sort of surface was tested. Si(CH₃)₄, which doesn't react, lay above SiCl₄ on 5 of the 5 fluorides that have both values, where the mark was 5 of 6. No single step's measured barrier was found.", "A search with twice the effort and another seed led DFT to a highest saddle or a product over 0.1 eV lower in 8 of 28 repeated cases (by up to 1.19 eV), and to another sort of outcome in 3. On bare oxides alone, it found a lower one in 4 of 7. A finer k-mesh changed 14 cases' energies by 0.003 eV on average (0.4% of their mean size), and by at most 0.01.", "Molecules and crystals passed our check of the changes between like cases, against measured or tabulated enthalpies, which include the vibrations that these energies lack. r²SCAN+rVV10's mean errors, with their shares of the enthalpies' mean size, were 0.17 eV (5%) for 19 sublimations of halides, 0.10 eV (9%) for 13 gaseous dimers and adducts, 0.31 eV (33%) for 9 gas reactions that each exchange two to four F for Cl (half of it from InF₃ alone) and 0.33 eV (35%) for 4 reactions that form gaseous acetylacetonates. In the first two groups its values mostly lie above the enthalpies. On r²SCAN+rVV10's structures the four shares were 4, 8, 50 and 52% in HSE06-D3(BJ); 11, 10, 39 and 46% in rev-vdW-DF2; 43, 42, 41 and 53% in RPBE; 4, 5, 35 and 24% in ωB97M-V.", "Energies are electronic ones, extrapolated to no smearing, with no zero-point, thermal or entropy terms and no spin–orbit coupling. They hold for this slab and coverage, and the slab's size wasn't varied for this case."], "doubts": ["Some of these results are doubtful; see the notes after them."], "reacting_bonds": {"site_and_mechanism": "Ti goes to a terminal F that isn't bonded to that Ga atom", "bonds_to_form": ["Cl138–Ga125", "Ti137–F132"], "bonds_to_break": ["Ti137–Cl138"]}, "outcome": "No saddle was found on this path. The atoms were dragged into the product's bonding, and fell out of it when they were let go. So as far as it was followed, this path needs only the rise to the products apart. The rest of the way to the gas wasn't calculated. Off this path, a larger rise is the leaving molecule's desorption (with any later settling of the surface), after the exchange, from the most strongly bound state that a separate search found.", "values": [{"quantity": "rise with no saddle", "definition": "The energy of the products apart less that of the adsorbed complex. r²SCAN+rVV10 found no saddle on the way. The other methods didn't test for one.", "eV": {"r²SCAN+rVV10": 0.86, "HSE06-D3(BJ)": 0.78, "rev-vdW-DF2": 0.51, "RPBE": -0.6, "ωB97M-V": 0.74}, "agreement": "The slab's 4 methods with dispersion span 0.35 eV, or 41% of r²SCAN+rVV10's value. RPBE, without dispersion, has the opposite sign to r²SCAN+rVV10.", "zero_point_term_to_add_eV": {"r²SCAN+rVV10": -0.03}}, {"quantity": "largest rise", "definition": "Each method's own largest rise from one state to a later one, between the reactants and the products, among the path's states that it calculated. In r²SCAN+rVV10 it's from the adsorbed complex to the products apart.", "eV": {"r²SCAN+rVV10": 0.86, "HSE06-D3(BJ)": 0.78, "rev-vdW-DF2": 0.51, "RPBE": 0.15, "ωB97M-V": 0.74}, "agreement": "The slab's 4 methods with dispersion span 0.35 eV, or 41% of r²SCAN+rVV10's value.", "zero_point_term_to_add_eV": {"r²SCAN+rVV10": -0.03}}, {"quantity": "adsorption energy", "definition": "The energy of the adsorbed complex less that of the reactants apart. It's negative where the gas binds. That state is a chemically bound adduct, with Ti137–F133 formed. Only places near the reacting sites were searched.", "eV": {"r²SCAN+rVV10": -1.4, "HSE06-D3(BJ)": -1.38, "rev-vdW-DF2": -1.05, "RPBE": 0.15, "ωB97M-V": -1.36}, "agreement": "The slab's 4 methods with dispersion agree on the sign, and span 0.35 eV, or 25% of r²SCAN+rVV10's value. RPBE, without dispersion, has the opposite sign to r²SCAN+rVV10.", "zero_point_term_to_add_eV": {"r²SCAN+rVV10": 0.03}}, {"quantity": "reaction energy", "definition": "The energy of the products apart less that of the reactants apart. It's negative where the step releases energy. The surface after was relaxed from this path's end, and may not be in its lowest form.", "eV": {"r²SCAN+rVV10": -0.54, "HSE06-D3(BJ)": -0.6, "rev-vdW-DF2": -0.54, "RPBE": -0.45, "ωB97M-V": -0.62}, "agreement": "The slab's 4 methods with dispersion agree on the sign, and span 0.08 eV, or 15% of r²SCAN+rVV10's value. RPBE, without dispersion, has the same sign as r²SCAN+rVV10.", "zero_point_term_to_add_eV": {"r²SCAN+rVV10": 0.0}}, {"quantity": "energy of the deepest bound state that a separate search found", "definition": "From the reactants apart. The potential proposed it, and DFT relaxed it. The way into it wasn't calculated. In it the exchange is done, and the molecule that is to leave is still adsorbed. It has the bonds Ga118–Cl138 2.14, Ga120–Cl139 2.47, Ga127–F132 2.18, F132–Ti137 1.83, F134–Ti137 1.99, Ti137–Cl139 2.34, Ti137–Cl140 2.16 and Ti137–Cl141 2.19 Å.", "eV": {"r²SCAN+rVV10": -1.92, "HSE06-D3(BJ)": -1.89, "rev-vdW-DF2": -1.5, "RPBE": -0.2, "ωB97M-V": -1.94}, "agreement": "The slab's 4 methods with dispersion agree on the sign, and span 0.44 eV, or 23% of r²SCAN+rVV10's value. RPBE, without dispersion, has the same sign as r²SCAN+rVV10."}, {"quantity": "rise from that state", "definition": "The energy of the leaving gas and the surface after the step, less that state's. It is the leaving molecule's desorption (with any later settling of the surface), after the exchange, from the most strongly bound state that a separate search found. It matters only if the molecule reaches that state. The other values count from the path's own states.", "eV": {"r²SCAN+rVV10": 1.38, "HSE06-D3(BJ)": 1.3, "rev-vdW-DF2": 0.96, "RPBE": -0.25, "ωB97M-V": 1.32}, "agreement": "The slab's 4 methods with dispersion span 0.42 eV, or 30% of r²SCAN+rVV10's value. RPBE, without dispersion, has the opposite sign to r²SCAN+rVV10."}], "notes": ["Once the gas had left, the ligand moved to another atom, from Ga125 to Ga118.", "DFT also converged a saddle of a proposed path, at -0.59 eV from the reactants apart, which isn't on the path that is given.", "The first search's path had its top at -0.58 eV from the reactants apart in r²SCAN+rVV10, and a saddle at which none of the step's bonds was clearly changing. So the search was repeated from another seed. This record gives the second path. The first's reaction energy is -0.54 eV."], "states": {"about": "All of these are r²SCAN+rVV10's, unless a key names another method. An atom's number is its place in the cell, and a bonded neighbour is any atom within about 1.3 times the sum of the covalent radii, which at a saddle can be a mere contact. Energies count from the surface before the step, with any arriving gas far away. A slab's gap and edges are those of the whole thin slab at its k-points, surface states and underside included, so they aren't the material's own. Where a molecule has no bound empty level, its LUMO is a state of its box. The dipole is the whole cell's, and is positive where its positive end is on top.", "in_order": [{"state": "the surface before the step", "is": "a minimum", "bonded_neighbours_Å": {"Ga125": "O116 1.85, O102 1.86, F109 1.93, Cl136 2.40, Cl135 2.41", "F132": "Ga118 1.75"}, "bader_charges_e": {"Ga125": 1.93, "F132": -0.72}, "gap_eV": {"r²SCAN+rVV10": 3.35, "HSE06-D3(BJ)": 4.53}, "band_edges_from_the_vacuum_eV": {"r²SCAN+rVV10": {"highest_filled": -8.82, "lowest_empty": -5.46}, "HSE06-D3(BJ)": {"highest_filled": -9.65, "lowest_empty": -5.12}}, "dipole_e_Å": 0.05}, {"state": "the arriving gas", "is": "a molecule of TiCl₄", "lengths_Å": {"Ti137–Cl138": 2.17}, "bonded_neighbours_Å": {"Ti137": "Cl138 2.17, Cl141 2.17, Cl140 2.17, Cl139 2.17", "Cl138": "Ti137 2.17"}, "bader_charges_e": {"Ti137": 2.03, "Cl138": -0.51}, "homo_lumo_gap_eV": {"r²SCAN+rVV10": 4.07, "HSE06-D3(BJ)": 5.11}}, {"state": "the adsorbed complex", "is": "a minimum off the path, the lowest that was found with the gas whole, which may lie at another site", "energy_eV": -1.4, "lengths_Å": {"Ti137–Cl138": 2.19, "Ti137–F133": 2.0, "Cl139–Ga119": 2.42}, "bonded_neighbours_Å": {"Ga119": "O113 1.87, O91 1.90, O105 1.99, F133 1.90, F123 1.98, Cl139 2.42", "F133": "Ga119 1.90, Ti137 2.00", "Ti137": "F133 2.00, Cl140 2.16, Cl138 2.19, Cl141 2.25, Cl139 2.36", "Cl138": "Ti137 2.19", "Cl139": "Ti137 2.36, Ga119 2.42"}, "bader_charges_e": {"Ga119": 2.05, "F133": -0.74, "Ti137": 2.11, "Cl138": -0.48, "Cl139": -0.55, "sum over the atoms from the gas": 0.12}, "gap_eV": {"r²SCAN+rVV10": 3.28, "HSE06-D3(BJ)": 4.39}, "dipole_e_Å": 0.31, "other_bonds_since_the_reactants": "Ga119–Cl139, Ga128–Cl141 and F133–Ti137 formed"}, {"state": "the path's start", "is": "a minimum", "energy_eV": -1.31, "lengths_Å": {"Cl138–Ga125": 3.4, "Ti137–F132": 1.88, "Ti137–Cl138": 2.81}, "other_bonds_since_the_reactants": "Ga118–Cl138 formed"}, {"state": "the path's end", "is": "no minimum, but the point to which the atoms were dragged", "energy_eV": -1.19, "lengths_Å": {"Cl138–Ga125": 2.72, "Ti137–F132": 1.84, "Ti137–Cl138": 3.68}, "other_bonds_since_the_reactants": "Ga118–Cl138 formed, and Ga118–F132 parted"}, {"state": "the surface after the step", "is": "a minimum", "lengths_Å": {"Cl138–Ga125": 3.51}, "bonded_neighbours_Å": {"Ga125": "O116 1.85, O102 1.86, F109 1.94, Cl136 2.39, Cl135 2.41", "Cl138": "Ga118 2.14"}, "bader_charges_e": {"Ga125": 1.93, "Cl138": -0.56}, "gap_eV": {"r²SCAN+rVV10": 3.13, "HSE06-D3(BJ)": 4.15}, "band_edges_from_the_vacuum_eV": {"r²SCAN+rVV10": {"highest_filled": -8.52, "lowest_empty": -5.4}, "HSE06-D3(BJ)": {"highest_filled": -9.2, "lowest_empty": -5.05}}, "dipole_e_Å": 0.09, "other_bonds_since_the_reactants": "Ga118–Cl138 formed"}, {"state": "the leaving gas", "is": "a molecule of TiCl₃F", "lengths_Å": {"Ti137–F132": 1.74}, "bonded_neighbours_Å": {"F132": "Ti137 1.74", "Ti137": "F132 1.74, Cl139 2.18, Cl140 2.18, Cl141 2.18"}, "bader_charges_e": {"F132": -0.59, "Ti137": 2.13}, "homo_lumo_gap_eV": {"r²SCAN+rVV10": 4.17, "HSE06-D3(BJ)": 5.21}}]}, "structures": {"about": "Positions in Å of the reacting groups and the atoms that hold them, with the vacuum along +z. The minima and saddles are r²SCAN+rVV10's. The slab is periodic in its plane, so two bonded atoms may be printed a cell apart.", "the path's start": "O102 4.33 0.02 13.68; F109 5.71 2.13 14.77; O116 2.85 2.12 14.83; Ga118 3.04 3.98 14.95; Ga125 4.24 0.98 15.28; F132 1.53 4.12 16.31; Cl135 2.69 0.05 16.90; Cl136 5.92 0.03 16.70; Ti137 1.90 4.57 18.09; Cl138 4.33 4.03 16.78; Cl139 -0.15 4.81 18.72; Cl140 2.62 3.07 19.51; Cl141 2.71 6.55 18.43", "the surface after the step": "O102 4.33 0.02 13.68; F109 5.69 2.14 14.79; O116 2.85 2.11 14.81; Ga118 3.11 3.97 14.91; Ga125 4.23 0.97 15.28; Cl135 2.68 0.05 16.89; Cl136 5.92 0.02 16.70; Cl138 3.88 4.07 16.90", "the deeper bound state": "O102 4.33 0.02 13.69; F109 5.70 2.14 14.81; O116 2.87 2.13 14.77; Ga118 3.11 3.98 14.89; Ga120 2.78 -3.99 14.88; Ga125 4.24 0.99 15.28; Ga127 1.43 -0.98 15.35; F132 1.09 -2.02 17.23; F134 1.40 -4.21 16.17; Cl135 2.80 0.19 16.88; Cl136 5.98 -0.01 16.71; Ti137 1.99 -3.46 17.92; Cl138 3.87 4.08 16.89; Cl139 4.03 -4.12 17.01; Cl140 0.79 -4.90 19.00; Cl141 2.97 -2.39 19.55"}, "notes_on_the_results": {"doubts": ["The path was followed only to where the leaving halogen is still bonded to the surface, so a saddle may follow, and the rise may be larger."]}, "run_times": ["search for low forms with the learned potential PET-MAD and D3(BJ), 3 runs (136 atoms): 863 to 1,469 s each on 16 vCPUs (AMD EPYC, Intel Xeon).", "r²SCAN+rVV10 relaxation, with the learned potential PET-MAD choosing the steps, 20 runs (136 to 141 atoms): 45 to 300 s each on 16 vCPUs (AMD EPYC, Intel Xeon).", "r²SCAN+rVV10 single point, with a search for lower electronic states, 26 runs (136 to 141 atoms): 61 to 475 s each on 16 vCPUs (AMD EPYC, Intel Xeon).", "search for a molecule's low forms with the learned potential OrbMol-v2, 2 runs (5 atoms): 14 to 16 s each on 8 vCPUs (AMD EPYC).", "search for the step's paths with the learned potential PET-MAD and D3(BJ), 2 runs (141 atoms): 6,389 to 8,873 s each on 16 vCPUs (AMD EPYC).", "r²SCAN+rVV10 relaxation of a molecule in the DFT code, with the learned potential PET-MAD choosing the steps, 4 runs (5 atoms): 20 to 83 s each on 8 vCPUs (AMD EPYC, Intel Xeon).", "r²SCAN+rVV10 single point of a molecule in the DFT code, with a search for lower electronic states, 6 runs (5 atoms): 30 to 64 s each on 8 vCPUs (AMD EPYC, AMD EPYC 9755).", "r²SCAN+rVV10 search for saddles and their ends in the DFT code, with the learned potential PET-MAD choosing the steps, 2 runs (141 atoms): 1,589 to 5,124 s each on 16 vCPUs (AMD EPYC, Intel Xeon).", "rev-vdW-DF2 single point of a molecule in the DFT code, with a search for lower electronic states, 4 runs (5 atoms): 15 to 27 s each on 8 vCPUs (AMD EPYC).", "RPBE single point of a molecule in the DFT code, with a search for lower electronic states, 4 runs (5 atoms): 8 to 14 s each on 8 vCPUs (AMD EPYC).", "HSE06-D3(BJ) single point of a molecule in the DFT code, with a search for lower electronic states, 2 runs (5 atoms): 21 to 23 s each on 8 vCPUs (AMD EPYC).", "ωB97M-V single point of a molecule in the DFT code, with a search for lower electronic states, 2 runs (5 atoms): 53 to 58 s each on 8 vCPUs (AMD EPYC).", "rev-vdW-DF2 single point, with a search for lower electronic states, 5 runs (136 to 141 atoms): 44 to 87 s each on 16 vCPUs (AMD EPYC).", "RPBE single point, with a search for lower electronic states, 5 runs (136 to 141 atoms): 32 to 106 s each on 16 vCPUs (AMD EPYC, Intel Xeon).", "HSE06-D3(BJ) single point, with a search for lower electronic states (136 atoms): 430 s on 16 vCPUs (Intel Xeon).", "ωB97M-V single point, with a search for lower electronic states (136 atoms): 3,041 s on 16 vCPUs (Intel Xeon).", "rev-vdW-DF2 single points on 3 structures in the DFT code, with a search for lower electronic states (141 atoms): 341 s on 16 vCPUs (Intel Xeon).", "RPBE single points on 3 structures in the DFT code, with a search for lower electronic states (141 atoms): 141 s on 16 vCPUs (AMD EPYC).", "HSE06-D3(BJ) single points on 3 structures in the DFT code, with a search for lower electronic states (141 atoms): 48 s on one H100.", "ωB97M-V single points on 3 structures in the DFT code, with a search for lower electronic states (141 atoms): 110 s on one H100.", "r²SCAN+rVV10 force constants by finite differences in the DFT code, 6 runs (136 to 141 atoms): 416 to 1,736 s each on 16 vCPUs (AMD EPYC, Intel Xeon).", "r²SCAN+rVV10 force constants by finite differences in the DFT code, 2 runs (5 atoms): 84 to 97 s each on 8 vCPUs (AMD EPYC).", "rev-vdW-DF2 single points on 2 structures in the DFT code, with a search for lower electronic states (141 atoms): 128 s on 16 vCPUs (AMD EPYC).", "RPBE single points on 2 structures in the DFT code, with a search for lower electronic states (141 atoms): 167 s on 16 vCPUs (AMD EPYC 9755).", "HSE06-D3(BJ) single points on 2 structures in the DFT code, with a search for lower electronic states (141 atoms): 41 s on one H100.", "ωB97M-V single points on 2 structures in the DFT code, with a search for lower electronic states (141 atoms): 69 s on one H100.", "search for bound states with the learned potential PET-MAD and D3(BJ) (141 atoms): 318 s on 16 vCPUs (AMD EPYC).", "HSE06-D3(BJ) single point, with a search for lower electronic states, 2 runs (136 to 141 atoms): 16 to 18 s each on one H100.", "ωB97M-V single point, with a search for lower electronic states (141 atoms): 35 s on one H100.", "HSE06-D3(BJ) single point, with a search for lower electronic states, 2 runs (136 atoms): 14 to 19 s each on one H200.", "ωB97M-V single point, with a search for lower electronic states, 3 runs (136 atoms): 37 to 46 s each on one H200.", "r²SCAN+rVV10 relaxation of a molecule in the DFT code, with the learned potential OrbMol-v2 choosing the steps, 2 runs (5 atoms): 15 to 17 s each on 16 vCPUs (AMD EPYC).", "HSE06-D3(BJ) single point of a molecule in the DFT code, with a search for lower electronic states (5 atoms): 10 s on one H100.", "ωB97M-V single point of a molecule in the DFT code, with a search for lower electronic states, 2 runs (5 atoms): 13 to 16 s each on one H200.", "HSE06-D3(BJ) single point of a molecule in the DFT code, with a search for lower electronic states (5 atoms): 14 s on one H200."]}